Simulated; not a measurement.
{"formula": "TiNbCo", "space_group": "Cmcm", "property": "magnetic moments under pressure", "method": {"name": "r²SCAN, from cells of slightly less and more volume with the shape and atoms relaxed, at 0 K", "program": "dft", "known_error": "In our tests of r²SCAN on three strongly magnetic metals, the net moment's fall with pressure was within 12% of the measured one in two of them, but three times too small in YFe₂, and in 29 crystals whose d ln m/d ln V was 1 or more, another meta-GGA found no magnetic order in half, and typically differed by a factor of two in the rest."}, "notes": ["The remaining notes are on the crystal's structure and ground state.", "r²SCAN puts the magnetic metals Cr, Fe and Co too low in energy beside many of their compounds, so one that has been made can seem unstable, most of all where that element is among its competing phases.", "r²SCAN can give a metal moments that are too large, or that the real one lacks, and can choose the wrong order."], "values": {"log_moment_slope_with_log_volume": 1.65, "hydrostatic_bulk_modulus_GPa": 164}, "structure": {"cell": {"a": 4.307, "b": 9.875, "c": 4.293}, "sites": [["Ti", "4c", 0, 0.095, 0.25], ["Nb", "4c", 0, 0.4071, 0.25], ["Co", "4c", 0, 0.7507, 0.25]], "relaxed_in": "r²SCAN", "starting_structure": "a calculated one from the Alexandria database"}, "ground_state": {"method": "r²SCAN", "program": "dft", "energy_above_hull_meV_per_atom": 104, "magnetic_order": "ferromagnetic"}, "notes_on_the_results": {"notes": ["With 2% less and more volume (steps of 0.02 in ln V), and the shape and atoms relaxed, in the same magnetic order, the pressure changes by +3.40 and −3.14 GPa, which is a bulk modulus of 164 GPa. Each 1% of volume changes a by 0.34%, b by 0.35% and c by 0.31%.", "The integral of the spin density's size, which is 0.72 μB per atom, changes by −3.31% when squeezed and by +3.27% when stretched, so d ln m/d ln V is 1.65. The net moment changes by −0.009 and +0.008 μB per formula unit."]}, "run_times": {"this_property": ["r²SCAN relaxation in a fixed cell, 8 runs (6 atoms, 900 k-points, spin-polarised): from 15 s to 29 s (both of those: 2 steps) on 16 vCPUs (Intel Xeon), summing to 3.0 min."]}}